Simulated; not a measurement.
{"material": "amorphous SiO₂/largely crystalline HfO₂ with an oxide layer of 75% Tc and 25% B", "family": "dipole layers between amorphous silica and largely crystalline hafnia", "design": {"dopant": "B", "codopant": "Tc", "share": 75}, "added_cations_1e14_per_cm2": {"B": 1.81, "Tc": 5.44}, "method": "Learned potentials made this structure. NEP89 quenched the two films, and PET-MAD relaxed them, and then, with every mass set to 25 u, melted the middle of the stack at 5000 K, held it at 3200 K for 4.5 ps, cooled it to 1400 K in 9 ps and then to 100 K, and relaxed it. r²SCAN at 500 eV (PAW, Γ point, dipole correction) then relaxed it for up to 12 steps, towards 0.12 eV/Å. Atoms tagged 0 stayed where the potentials put them, and those tagged 2 moved as one body. The undoped stacks' and crystalline oxides' values were calculated beforehand in the DFT code, with the same PAW files. A threshold shift is the vacuum step of a blank, which is the same stack with a layer of HfO₂, less this stack's. In trials with Tc alone, no chain of bonds joined the silica to the hafnia in 8 of 11 cells. The shift of such a cell is that of two separate faces with the oxide between them, and not of a bonded gate stack.", "check_against_measurements": "This method missed its check: for six elements, differences between mean shifts were 0.32 V off, where 0.25 was allowed and predicting no change gives 0.44. That supports a large change's direction, and not its size. The other quantities are unchecked. No measured shift was compared for B. No measured shift was compared for Tc.", "limits": "There is no silicon channel, gate metal or fixed charge, and the layer was put at the interface by hand. The potentials have no explicit long-range electrostatics. PET-MAD's energies favour large dipoles more than r²SCAN's do, so it probably exaggerates differences between layers. The slab's free faces can set its gap. The melt's height is fixed by an assumed volume for each oxide, which the added thickness mostly repeats.", "note": "This is one small glass. Its step scatters from glass to glass by 0.6 to 1.2 V, depending on the layer, so only the mean of many is a prediction. A state's shares are as the DFT code divides it among the atoms, and another division would give other shares.", "zero_of_the_shifts": "The blank only adds HfO₂ to HfO₂, which should shift nothing, yet its vacuum step lies 0.26 ± 0.05 V from that of the stack with no layer, for an unknown cause. So the zero of these shifts is unsure by about that much, and those from the blank were mostly more negative than the measured ones.", "r2SCAN": {"vacuum_step_hafnia_less_silica_eV": -0.666, "slab_gap_eV": 0.586, "highest_filled_state_shares": {"O": 0.45, "Si": 0.0, "Hf": 0.02, "Tc": 0.54, "B": 0.0}, "lowest_empty_state_shares": {"O": 0.47, "Si": 0.0, "Hf": 0.02, "Tc": 0.52, "B": 0.0}, "threshold_shift_V": -1.189, "largest_force_left_eV_per_angstrom": 0.484, "dopants": {"B": {"effective_coordination_number": 3.0, "oxygen_bond_angstrom": 1.363, "share_of_its_oxygens_on_Si": 0.6, "share_of_its_oxygens_on_Hf": 0.0}, "Tc": {"effective_coordination_number": 3.85, "oxygen_bond_angstrom": 1.732, "share_of_its_oxygens_on_Si": 0.04, "share_of_its_oxygens_on_Hf": 0.3}}, "Si_O_Si_bridges": 46, "oxygens_on_one_Si": 4, "O_O_bonds": 1}, "structure_from_the_learned_potentials": {"cell_angstrom": [10.5, 10.5, 31.0], "elements": "O O O O O O O O O O Si O O Si O Si O Si Si Si O O Si O Si Si O O O O O O O O O Si Si Si Si O O O O Si Si Si Si O O O O O O Si O Si Si Si O Si Si O O O Si O O O O O O O Hf O O Hf O O O Hf Hf O Hf O Hf Hf Hf Hf O Hf O O Hf O O O Hf Hf Hf O O O O O O O O O O O O Hf Hf O Hf Hf O O O Hf O O Hf O O O O O Hf O O O O O O Hf O O Hf O O O O Hf O O O O O Tc O O Tc Tc O O Tc B O O O O O O O O B O O O Tc Tc O O O O", "tags": "00000010100110011001011100111000000101111111001101010010101110101011111111121122221111221121212211222221111222121122121111112121212212212211222211111111111111111111111111111111", "positions_angstrom": [[5.554, 1.892, 6.001], [6.562, 4.452, 5.492], [10.26, 9.547, 7.438], [0.335, 1.472, 8.557], [4.855, 10.169, 7.365], [3.696, 0.195, 5.024], [9.551, 4.675, 11.443], [0.95, 10.071, 5.111], [1.608, 9.355, 12.71], [6.982, 8.707, 7.466], [5.445, 3.518, 6.295], [3.417, 7.615, 13.337], [4.669, 0.933, 11.226], [2.313, 3.588, 5.928], [0.058, 5.784, 7.704], [3.575, 7.068, 9.369], [2.253, 5.237, 12.18], [0.138, 5.9, 6.089], [1.889, 1.726, 8.16], [4.452, 7.781, 12.131], [4.656, 7.613, 8.27], [2.07, 7.086, 8.76], [2.207, 8.497, 13.941], [7.991, 3.782, 9.439], [2.177, 0.62, 5.484], [10.296, 10.442, 8.766], [7.022, 4.324, 11.824], [1.965, 1.074, 11.605], [8.718, 2.206, 11.363], [8.821, 9.131, 5.407], [3.919, 3.954, 5.837], [5.776, 3.847, 7.885], [0.394, 7.495, 5.739], [2.238, 0.575, 7.093], [6.264, 9.827, 5.225], [5.739, 10.212, 11.187], [7.304, 8.705, 5.852], [3.273, 1.648, 10.842], [0.817, 6.087, 9.081], [9.816, 4.407, 20.179], [8.865, 0.149, 9.528], [6.304, 5.748, 9.77], [3.656, 7.969, 10.719], [2.706, 4.643, 10.732], [7.601, 5.665, 5.935], [6.919, 4.729, 8.689], [8.672, 0.62, 11.089], [5.307, 9.133, 12.309], [7.612, 5.646, 7.557], [3.776, 5.551, 9.929], [9.173, 5.46, 5.488], [9.929, 0.063, 11.944], [2.057, 3.175, 7.476], [10.387, 9.056, 5.895], [0.828, 9.816, 9.946], [5.102, 0.3, 5.881], [6.63, 5.841, 11.352], [5.566, 8.991, 8.231], [1.379, 4.716, 9.782], [0.969, 10.284, 11.53], [8.321, 3.697, 11.035], [7.103, 7.134, 5.398], [5.409, 6.478, 12.159], [1.957, 2.213, 5.062], [9.497, 6.299, 11.435], [1.336, 4.87, 5.578], [5.81, 9.529, 9.723], [7.953, 6.785, 11.462], [3.382, 3.234, 11.069], [10.288, 6.806, 10.118], [3.002, 1.478, 9.273], [7.226, 0.156, 11.603], [6.569, 5.64, 21.836], [10.19, 1.834, 20.382], [8.372, 7.079, 22.235], [1.325, 7.324, 24.443], [6.521, 7.037, 20.388], [3.133, 9.511, 20.294], [8.324, 5.958, 25.919], [10.075, 4.659, 25.548], [4.827, 2.075, 24.446], [4.827, 5.955, 25.915], [10.072, 5.75, 21.828], [8.343, 1.822, 22.285], [1.561, 8.236, 20.492], [8.118, 8.33, 20.546], [6.573, 9.908, 25.545], [6.578, 4.662, 25.546], [4.784, 1.765, 22.291], [6.527, 0.376, 21.853], [6.573, 8.435, 24.153], [2.945, 1.489, 15.824], [1.324, 2.073, 24.447], [1.314, 7.063, 22.239], [1.324, 8.764, 25.968], [8.323, 0.706, 25.923], [3.123, 5.631, 21.84], [10.012, 0.445, 21.885], [10.073, 9.909, 25.546], [3.076, 3.185, 24.162], [10.075, 3.185, 24.16], [8.322, 8.765, 25.965], [4.828, 3.515, 25.972], [2.66, 6.739, 16.872], [1.151, 9.766, 21.787], [3.14, 6.991, 20.33], [0.443, 4.186, 19.291], [4.821, 0.706, 25.918], [10.075, 8.435, 24.156], [3.075, 8.436, 24.156], [1.013, 8.372, 18.504], [8.324, 7.323, 24.441], [1.502, 3.084, 20.645], [8.328, 9.756, 22.061], [4.824, 7.324, 24.441], [3.076, 4.659, 25.548], [1.316, 1.774, 22.333], [1.326, 5.954, 25.916], [1.855, 3.792, 16.817], [4.836, 3.043, 20.583], [10.098, 7.204, 20.219], [8.549, 2.331, 18.595], [4.821, 8.326, 20.605], [0.347, 2.116, 15.298], [8.326, 3.516, 25.973], [6.493, 9.526, 20.253], [10.072, 5.906, 23.96], [6.556, 1.754, 20.424], [8.325, 2.072, 24.448], [4.805, 9.734, 22.107], [1.324, 3.513, 25.976], [3.067, 0.657, 23.962], [10.237, 5.813, 17.629], [3.075, 5.908, 23.962], [10.07, 0.657, 23.963], [3.054, 0.403, 21.827], [4.824, 8.763, 25.969], [6.572, 0.657, 23.962], [8.173, 3.061, 20.62], [3.062, 1.758, 20.36], [1.322, 0.705, 25.92], [6.576, 5.907, 23.958], [6.578, 3.186, 24.159], [3.073, 9.91, 25.546], [3.146, 4.254, 20.324], [1.072, 7.503, 14.503], [9.333, 10.205, 14.516], [8.68, 0.048, 17.269], [0.653, 1.108, 17.97], [10.036, 7.364, 18.139], [9.483, 10.029, 19.851], [4.567, 4.172, 15.91], [5.373, 4.317, 17.398], [3.724, 7.988, 16.566], [6.574, 4.258, 20.29], [4.974, 5.801, 18.124], [9.639, 0.955, 18.64], [0.466, 6.546, 13.758], [9.848, 8.181, 16.405], [2.844, 9.134, 15.335], [8.361, 7.911, 18.486], [2.388, 3.537, 13.863], [7.163, 8.871, 15.523], [5.005, 7.328, 15.73], [10.139, 6.938, 12.766], [4.804, 7.061, 22.287], [1.815, 4.659, 13.344], [4.882, 2.99, 18.479], [0.77, 5.231, 14.014], [1.278, 4.546, 22.032], [8.701, 9.446, 15.866], [1.892, 2.752, 15.5], [8.37, 4.555, 22.054], [4.314, 8.636, 18.046], [4.858, 4.511, 22.107], [7.039, 4.272, 17.124]]}, "structure_after_r2SCAN": {"cell_angstrom": [10.5, 10.5, 31.0], "elements": "O O O O O O O O O O Si O O Si O Si O Si Si Si O O Si O Si Si O O O O O O O O O Si Si Si Si O O O O Si Si Si Si O O O O O O Si O Si Si Si O Si Si O O O Si O O O O O O O Hf O O Hf O O O Hf Hf O Hf O Hf Hf Hf Hf O Hf O O Hf O O O Hf Hf Hf O O O O O O O O O O O O Hf Hf O Hf Hf O O O Hf O O Hf O O O O O Hf O O O O O O Hf O O Hf O O O O Hf O O O O O Tc O O Tc Tc O O Tc B O O O O O O O O B O O O Tc Tc O O O O", "tags": "00000010100110011001011100111000000101111111001101010010101110101011111111121122221111221121212211222221111222121122121111112121212212212211222211111111111111111111111111111111", "positions_angstrom": [[5.554, 1.892, 6.001], [6.562, 4.452, 5.492], [10.26, 9.547, 7.438], [0.335, 1.472, 8.557], [4.855, 10.169, 7.365], [3.696, 0.195, 5.024], [9.541, 4.667, 11.456], [0.95, 10.071, 5.111], [1.674, 9.413, 12.604], [6.982, 8.707, 7.466], [5.445, 3.518, 6.295], [3.385, 7.675, 13.388], [4.6, 0.889, 11.25], [2.313, 3.588, 5.928], [0.058, 5.784, 7.704], [3.57, 7.069, 9.364], [2.316, 5.319, 12.127], [0.138, 5.9, 6.089], [1.889, 1.726, 8.16], [4.422, 7.764, 12.163], [4.656, 7.613, 8.27], [2.054, 7.102, 8.776], [2.186, 8.637, 13.913], [7.989, 3.78, 9.438], [2.177, 0.62, 5.484], [10.296, 10.442, 8.766], [7.011, 4.304, 11.822], [1.88, 1.165, 11.551], [8.725, 2.197, 11.345], [8.821, 9.131, 5.407], [3.919, 3.954, 5.837], [5.776, 3.847, 7.885], [0.394, 7.495, 5.739], [2.238, 0.575, 7.093], [6.264, 9.827, 5.225], [5.704, 10.197, 11.19], [7.304, 8.705, 5.852], [3.244, 1.663, 10.835], [0.806, 6.092, 9.086], [8.983, 5.208, 20.017], [8.861, 0.144, 9.523], [6.313, 5.745, 9.782], [3.645, 7.928, 10.74], [2.726, 4.656, 10.698], [7.601, 5.665, 5.935], [6.919, 4.729, 8.689], [8.652, 0.612, 11.083], [5.318, 9.097, 12.307], [7.612, 5.646, 7.557], [3.789, 5.535, 9.857], [9.173, 5.46, 5.488], [9.901, 0.022, 11.937], [2.057, 3.175, 7.476], [10.387, 9.056, 5.895], [0.828, 9.823, 9.926], [5.102, 0.3, 5.881], [6.613, 5.826, 11.372], [5.566, 8.991, 8.231], [1.378, 4.722, 9.78], [0.947, 10.327, 11.491], [8.317, 3.689, 11.036], [7.103, 7.134, 5.398], [5.374, 6.45, 12.176], [1.957, 2.213, 5.062], [9.486, 6.292, 11.444], [1.336, 4.87, 5.578], [5.788, 9.528, 9.723], [7.936, 6.768, 11.506], [3.398, 3.248, 11.05], [10.252, 6.792, 10.109], [3.01, 1.479, 9.262], [7.188, 0.18, 11.575], [5.719, 6.451, 21.694], [9.348, 2.634, 20.244], [7.522, 7.89, 22.11], [0.467, 8.13, 24.297], [5.708, 7.858, 20.262], [2.251, 10.308, 20.125], [7.467, 6.764, 25.772], [9.217, 5.464, 25.401], [3.969, 2.88, 24.3], [3.969, 6.761, 25.769], [9.21, 6.558, 21.669], [7.501, 2.629, 22.133], [0.678, 9.029, 20.362], [7.31, 9.137, 20.442], [5.715, 10.713, 25.399], [5.72, 5.468, 25.4], [3.918, 2.572, 22.156], [5.675, 1.178, 21.709], [5.716, 9.241, 24.007], [3.474, 1.866, 15.865], [0.466, 2.879, 24.301], [0.467, 7.885, 22.092], [0.466, 9.57, 25.822], [7.465, 1.511, 25.776], [2.271, 6.448, 21.693], [9.179, 1.252, 21.752], [9.215, 10.715, 25.4], [2.218, 3.99, 24.015], [9.217, 3.991, 24.013], [7.464, 9.57, 25.819], [3.97, 4.321, 25.826], [2.33, 7.206, 16.678], [0.309, 10.565, 21.667], [2.263, 7.798, 20.18], [-0.408, 4.985, 19.111], [3.964, 1.511, 25.771], [9.217, 9.24, 24.01], [2.217, 9.242, 24.009], [0.175, 9.0, 18.262], [7.466, 8.129, 24.294], [0.644, 3.903, 20.493], [7.499, 10.563, 21.92], [3.966, 8.129, 24.295], [2.218, 5.464, 25.402], [0.465, 2.59, 22.182], [0.468, 6.76, 25.77], [1.706, 3.835, 16.657], [3.977, 3.856, 20.482], [9.231, 8.032, 20.08], [7.652, 2.985, 18.508], [3.978, 9.142, 20.428], [0.816, 1.713, 15.196], [7.468, 4.322, 25.826], [5.682, 10.336, 20.12], [9.214, 6.712, 23.814], [5.684, 2.575, 20.315], [7.467, 2.878, 24.301], [3.946, 10.551, 21.928], [0.466, 4.318, 25.829], [2.21, 1.463, 23.815], [9.341, 6.673, 17.428], [2.217, 6.714, 23.815], [9.213, 1.462, 23.816], [2.195, 1.202, 21.667], [3.967, 9.569, 25.823], [5.714, 1.463, 23.815], [7.324, 3.857, 20.463], [2.209, 2.57, 20.211], [0.464, 1.51, 25.774], [5.719, 6.713, 23.812], [5.72, 3.992, 24.012], [2.216, 10.716, 25.4], [2.299, 5.063, 20.186], [0.969, 7.744, 14.474], [8.675, 11.246, 14.226], [8.185, 0.834, 17.054], [-0.095, 2.119, 17.884], [9.135, 8.279, 17.775], [8.763, 10.774, 19.695], [4.213, 4.964, 15.803], [4.836, 5.122, 17.368], [3.527, 8.373, 16.602], [5.724, 5.07, 20.158], [4.381, 6.643, 18.039], [8.905, 1.74, 18.497], [0.51, 6.681, 13.761], [8.948, 8.991, 16.098], [2.768, 9.436, 15.233], [7.514, 8.63, 18.31], [2.446, 3.609, 13.791], [6.254, 10.212, 15.298], [4.93, 7.845, 15.852], [10.158, 6.933, 12.749], [3.947, 7.867, 22.126], [1.917, 4.785, 13.324], [4.157, 3.821, 18.346], [0.97, 5.424, 14.058], [0.418, 5.374, 21.871], [7.888, 10.474, 15.486], [2.118, 2.769, 15.432], [7.524, 5.369, 21.897], [3.787, 9.237, 18.08], [4.007, 5.317, 21.977], [6.52, 5.048, 17.271]]}, "run_times": ["melt and quench of 2 cells with the learned potential PET-MAD, 64 runs (176 atoms): 3,810 to 7,221 s each on 4 vCPUs (AMD EPYC).", "r²SCAN relaxation, 127 runs (176 atoms): 197 to 989 s each on 16 vCPUs (AMD EPYC, Intel Xeon).", "HSE06 single point, 3 runs (176 atoms): 1,290 to 1,454 s each on 16 vCPUs (AMD EPYC, Intel Xeon)."]}